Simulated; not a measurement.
{"formula": "FePtP", "space_group": "P4/nmm", "property": "orbital make-up of the electronic states", "method": {"name": "r²SCAN, with Löwdin's projections of the states", "program": "our DFT code", "known_error": "In our tests on 61 crystals, our DFT code and VASP agreed within 0.05 eV on a centre and 1 point on a share nine times in ten, but another choice of orbitals often changes a share by 10 to 60% of itself, and typically moves a centre by 0.1 eV, or by 0.3 for an early metal's d and 0.7 for a metal's p."}, "notes": ["Our DFT code projects the states on free atoms' orbitals, made orthogonal by Löwdin's method, and our own script averages over energy, so counts and shares are approximate.", "A shell's centre is the mean energy of the middle 80% of its filled states, over all its element's atoms, and its marks are the means around their 10% and 90% points. Its count includes its share of the bonds, so a formally empty shell has one too.", "Energies are from the Fermi level, and states are counted down to −12 eV, or −17 for P 3p. A shell may have gaps between its marks, so its centre is a mean and needn't be a level. Weight in a distant band can pull a mark far out, and the centre too.", "Densities of states are of both spins, and are converged to about 5%, except beside narrow peaks and in dips. Those at the Fermi level are averaged over about 0.1 eV, so beside a steep edge they take in its tail.", "The rest of the states lies in shells that aren't named, such as most elements' outer s, or in no orbital, as between the atoms. Most metals' empty p shells aren't projected on, so their neighbours' counts and shares take in part of that weight.", "These states are calculated without spin–orbit coupling, which would split Pt 5d.", "The remaining notes are on the crystal's structure and ground state.", "r²SCAN puts the magnetic metals Cr, Fe and Co too low in energy beside many of their compounds, so one that has been made can seem unstable, most of all where that element is among its competing phases.", "In square sheets of Fe in tetrahedra, r²SCAN gives moments that are too large, and often a gap. Real crystals with such sheets are mostly metals, with smaller moments or, as in FeSe and LiFeAs, no magnetic order.", "r²SCAN can give a metal moments that are too large, or that the real one lacks, and can choose the wrong order."], "structure": {"origin_choice": 2, "cell": {"a": 3.718, "c": 5.683}, "sites": [["Fe", "2a", 0.75, 0.25, 0], ["Pt", "2c", 0.25, 0.25, 0.3899], ["P", "2c", 0.25, 0.25, 0.7868]], "relaxed_in": "r²SCAN", "starting_structure": "a calculated one from the Alexandria database"}, "values": {"filled_shells": {"Fe 3d": {"electrons_per_atom": 6.9, "centre_eV": -2.49, "lower_mark_eV": -5.3, "upper_mark_eV": -0.6}, "Pt 5d": {"electrons_per_atom": 8.9, "centre_eV": -3.81, "lower_mark_eV": -6.4, "upper_mark_eV": -1.5}, "P 3p": {"electrons_per_atom": 3.6, "centre_eV": -5.8, "lower_mark_eV": -7.9, "upper_mark_eV": -2.2}}, "states_at_the_fermi_level_per_eV_per_atom": 0.41, "mean_states_per_eV_per_atom_in_ranges_from_the_fermi_level": {"−1.5 to 0 eV": 0.77, "−0.3 to 0 eV": 0.47, "0 to 0.3 eV": 0.51, "0 to 1.5 eV": 0.52}, "shares_at_the_fermi_level_percent": {"Fe 3d": 72, "Pt 5d": 13, "P 3p": 6, "the rest": 8}, "states_at_the_fermi_level_per_eV_per_atom_of_its_element": {"Fe 3d": 0.9, "Pt 5d": 0.17, "P 3p": 0.073}}, "ground_state": {"method": "r²SCAN", "program": "our DFT code", "energy_above_hull_meV_per_atom": 237, "magnetic_order": "antiferromagnetic"}, "notes_on_the_results": {"notes": ["Within 1.5 eV of the Fermi level the density of states, per eV and atom and averaged over about 0.1 eV, is highest (1.22) at the lower end of that range. Within 1.5 eV of the Fermi level it is lowest (0.21) at +0.75 eV."]}, "run_times": {"this_property": ["Our DFT code, r²SCAN single point with density of states (12 atoms, 300 k-points, 1,944-point k-mesh for the density of states, spin-polarised): 28 s on 16 vCPUs (AMD EPYC)."]}}